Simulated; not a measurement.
{"material": "amorphous SiO₂/largely crystalline HfO₂ with an oxide layer of 75% Pa and 25% Nb", "family": "dipole layers between amorphous silica and largely crystalline hafnia", "design": {"dopant": "Nb", "codopant": "Pa", "share": 75}, "added_cations_1e14_per_cm2": {"Nb": 1.81, "Pa": 5.44}, "method": "Learned potentials made this structure. NEP89 quenched the two films, and PET-MAD relaxed them, and then, with every mass set to 25 u, melted the middle of the stack at 5000 K, held it at 3200 K for 4.5 ps, cooled it to 1400 K in 9 ps and then to 100 K, and relaxed it. r²SCAN at 500 eV (PAW, Γ point, dipole correction) then relaxed it for up to 12 steps, towards 0.12 eV/Å. Atoms tagged 0 stayed where the potentials put them, and those tagged 2 moved as one body. The undoped stacks' and crystalline oxides' values were calculated beforehand in the DFT code, with the same PAW files. A threshold shift is the vacuum step of a blank, which is the same stack with a layer of HfO₂, less this stack's.", "check_against_measurements": "This method missed its check: for six elements, differences between mean shifts were 0.32 V off, where 0.25 was allowed and predicting no change gives 0.44. That supports a large change's direction, and not its size. The other quantities are unchecked. No measured shift was compared for Nb. No measured shift was compared for Pa.", "limits": "There is no silicon channel, gate metal or fixed charge, and the layer was put at the interface by hand. The potentials have no explicit long-range electrostatics. PET-MAD's energies favour large dipoles more than r²SCAN's do, so it probably exaggerates differences between layers. The slab's free faces can set its gap. The melt's height is fixed by an assumed volume for each oxide, which the added thickness mostly repeats.", "note": "This is one small glass. Its step scatters from glass to glass by 0.6 to 1.2 V, depending on the layer, so only the mean of many is a prediction. A state's shares are as the DFT code divides it among the atoms, and another division would give other shares.", "zero_of_the_shifts": "The blank only adds HfO₂ to HfO₂, which should shift nothing, yet its vacuum step lies 0.26 ± 0.05 V from that of the stack with no layer, for an unknown cause. So the zero of these shifts is unsure by about that much, and those from the blank were mostly more negative than the measured ones. This layer's mean shift is negative from the blank and positive from the stack with no layer, so the calculation doesn't show which way it moves a threshold.", "threshold_shift_of_all_cells_V": {"mean": -0.155, "standard_error": 0.06, "cells": 128, "mean_from_the_stack_with_no_layer": 0.11}, "r2SCAN": {"vacuum_step_hafnia_less_silica_eV": -0.979, "slab_gap_eV": 2.794, "highest_filled_state_shares": {"Si": 0.0, "O": 0.95, "Hf": 0.05, "Pa": 0.0, "Nb": 0.0}, "lowest_empty_state_shares": {"Si": 0.0, "O": 0.09, "Hf": 0.0, "Pa": 0.9, "Nb": 0.0}, "threshold_shift_V": -0.799, "largest_force_left_eV_per_angstrom": 0.264, "dopants": {"Nb": {"effective_coordination_number": 4.6, "oxygen_bond_angstrom": 1.907, "share_of_its_oxygens_on_Si": 0.0, "share_of_its_oxygens_on_Hf": 0.3}, "Pa": {"effective_coordination_number": 5.17, "oxygen_bond_angstrom": 2.161, "share_of_its_oxygens_on_Si": 0.16, "share_of_its_oxygens_on_Hf": 0.32}}, "Si_O_Si_bridges": 46, "oxygens_on_one_Si": 4, "O_O_bonds": 0}, "structure_from_the_learned_potentials": {"cell_angstrom": [10.5, 10.5, 30.0], "elements": "Si O O Si O O O O O O O O O O Si O O O O Si O Si O Si O O O Si O O Si O Si Si O O O O O Si O O Si Si Si Si Si O O O O O O Si Si O O O Si Si Si Si O O O O O O Si Si O O O O O Hf O O Hf Hf O O O Hf Hf O Hf O Hf O O Hf O O O O O O O O O O Hf Hf O Hf O Hf Hf Hf O O Hf O O O O O O O O Hf O O O O O O Hf O O Hf O Hf Hf O Hf O Hf Hf Hf O O O O O O O O O O O Pa O O O Nb O Pa Pa O O O Pa O Pa Pa O O O Nb O", "tags": "0110000011001011011111110101001001100110111010111110011011000011000001101222211212122212221112222212212111211111211122111211212112221111222121221111111111111111111111111111", "positions_angstrom": [[5.218, 5.362, 8.14], [1.2, 5.922, 11.544], [7.997, 3.716, 9.399], [4.324, 3.213, 6.251], [1.137, 1.319, 6.067], [6.629, 0.207, 6.269], [0.399, 10.289, 8.221], [4.559, 6.758, 7.581], [2.458, 3.163, 10.416], [9.066, 1.317, 15.723], [2.836, 3.386, 5.609], [2.194, 7.564, 6.797], [1.011, 8.028, 9.819], [7.838, 1.337, 8.386], [1.61, 3.879, 9.25], [9.024, 6.014, 10.178], [4.456, 1.588, 6.38], [9.311, 9.278, 10.163], [3.26, 7.164, 10.728], [9.976, 1.329, 11.972], [5.492, 5.541, 9.709], [4.154, 10.021, 9.555], [3.032, 0.604, 9.994], [5.408, 2.588, 11.949], [0.028, 6.51, 5.648], [9.387, 10.36, 12.474], [10.154, 7.907, 7.802], [8.423, 6.229, 11.686], [5.563, 3.87, 5.375], [4.366, 4.037, 7.673], [0.413, 6.532, 12.812], [4.326, 9.26, 6.428], [7.028, 4.199, 6.077], [9.247, 4.725, 9.204], [8.122, 7.827, 11.905], [3.38, 8.829, 8.793], [7.637, 2.713, 6.285], [4.762, 9.313, 10.901], [6.156, 2.484, 13.403], [1.472, 2.885, 6.345], [4.902, 4.13, 11.779], [1.962, 2.276, 19.022], [4.15, 8.029, 11.763], [0.607, 7.782, 6.478], [1.818, 6.689, 10.252], [0.201, 0.11, 6.6], [9.347, 8.901, 11.762], [7.165, 5.253, 11.831], [0.105, 8.084, 12.377], [6.719, 3.0, 16.1], [3.392, 8.469, 13.111], [1.792, 2.91, 7.937], [9.182, 0.542, 6.288], [5.634, 5.492, 11.326], [7.8, 2.153, 9.804], [9.522, 5.233, 7.698], [6.409, 2.089, 10.721], [0.043, 3.872, 9.658], [10.381, 8.952, 9.034], [7.81, 1.194, 6.785], [5.103, 0.162, 6.821], [3.623, 8.076, 7.367], [1.995, 5.48, 9.132], [9.082, 1.652, 10.654], [5.194, 0.178, 8.429], [0.514, 9.245, 5.764], [6.644, 5.122, 7.372], [0.252, 3.848, 5.872], [9.777, 5.136, 6.111], [2.6, 1.704, 11.099], [2.964, 9.659, 16.167], [8.309, 4.967, 5.389], [1.205, 6.472, 14.21], [5.413, 8.531, 22.8], [5.414, 5.812, 22.616], [1.916, 7.066, 24.198], [1.915, 5.813, 22.616], [0.54, 9.53, 14.572], [8.902, 6.08, 20.393], [5.411, 1.811, 24.189], [7.157, 9.925, 20.915], [3.661, 0.518, 24.554], [3.67, 9.933, 21.0], [7.162, 9.649, 23.086], [0.163, 4.404, 23.104], [1.91, 3.286, 22.807], [3.605, 8.723, 19.381], [7.16, 2.958, 24.624], [8.91, 1.811, 24.192], [8.913, 3.289, 22.811], [2.958, 6.425, 16.332], [3.673, 3.399, 19.267], [7.116, 7.217, 20.525], [7.162, 8.213, 24.62], [1.906, 0.562, 22.603], [8.917, 5.817, 22.622], [8.91, 0.564, 22.603], [1.915, 8.533, 22.8], [0.096, 7.202, 20.588], [0.16, 2.958, 24.625], [5.411, 0.56, 22.602], [7.182, 9.353, 17.113], [3.663, 4.401, 23.096], [1.92, 0.863, 20.513], [0.134, 4.68, 20.864], [5.384, 6.102, 20.503], [3.664, 8.214, 24.619], [1.877, 6.09, 20.444], [7.169, 3.382, 19.321], [0.162, 3.359, 19.189], [7.191, 4.671, 20.923], [0.33, 6.112, 17.183], [5.414, 7.065, 24.199], [3.686, 7.226, 20.782], [9.076, 4.663, 15.623], [5.358, 9.902, 19.044], [7.16, 0.516, 24.559], [3.666, 5.77, 24.571], [2.648, 3.344, 14.877], [5.439, 4.793, 18.974], [1.947, 4.766, 18.908], [3.664, 9.649, 23.082], [7.297, 9.795, 14.519], [3.664, 4.681, 20.913], [7.164, 5.77, 24.576], [1.112, 1.313, 11.71], [8.914, 8.536, 22.808], [0.175, 9.926, 20.921], [8.931, 0.834, 20.498], [5.413, 3.285, 22.805], [0.171, 5.77, 24.579], [1.91, 1.811, 24.191], [0.429, 3.297, 17.113], [5.42, 0.84, 20.491], [7.186, 8.794, 19.171], [0.151, 1.949, 20.71], [0.165, 9.651, 23.084], [0.158, 0.516, 24.56], [8.916, 7.068, 24.204], [0.245, 8.732, 19.151], [7.162, 4.403, 23.101], [1.976, 9.984, 19.062], [3.661, 2.959, 24.62], [0.168, 8.214, 24.618], [1.983, 7.514, 18.952], [7.165, 1.967, 20.785], [8.862, 2.267, 18.953], [5.05, 0.785, 15.72], [5.096, 4.923, 15.074], [5.069, 7.984, 15.586], [9.562, 2.399, 13.116], [5.462, 2.269, 18.943], [9.334, 9.672, 15.72], [5.29, 6.894, 12.052], [8.912, 9.93, 19.051], [3.946, 1.797, 12.069], [5.958, 9.632, 15.732], [3.799, 3.853, 17.171], [8.227, 2.893, 14.711], [1.644, 4.648, 16.321], [9.474, 5.757, 12.838], [7.048, 5.902, 17.082], [5.171, 7.406, 18.676], [4.651, 2.875, 15.306], [8.878, 4.776, 18.825], [5.04, 6.074, 16.839], [2.281, 8.328, 15.068], [3.71, 1.937, 20.761], [8.852, 7.408, 18.646], [0.186, 9.066, 17.139], [8.972, 6.151, 16.848], [8.892, 7.504, 15.621]]}, "structure_after_r2SCAN": {"cell_angstrom": [10.5, 10.5, 30.0], "elements": "Si O O Si O O O O O O O O O O Si O O O O Si O Si O Si O O O Si O O Si O Si Si O O O O O Si O O Si Si Si Si Si O O O O O O Si Si O O O Si Si Si Si O O O O O O Si Si O O O O O Hf O O Hf Hf O O O Hf Hf O Hf O Hf O O Hf O O O O O O O O O O Hf Hf O Hf O Hf Hf Hf O O Hf O O O O O O O O Hf O O O O O O Hf O O Hf O Hf Hf O Hf O Hf Hf Hf O O O O O O O O O O O Pa O O O Nb O Pa Pa O O O Pa O Pa Pa O O O Nb O", "tags": "0110000011001011011111110101001001100110111010111110011011000011000001101222211212122212221112222212212111211111211122111211212112221111222121221111111111111111111111111111", "positions_angstrom": [[5.218, 5.362, 8.14], [1.159, 5.926, 11.485], [8.032, 3.731, 9.404], [4.324, 3.213, 6.251], [1.137, 1.319, 6.067], [6.629, 0.207, 6.269], [0.399, 10.289, 8.221], [4.559, 6.758, 7.581], [2.495, 3.181, 10.4], [9.194, 1.246, 15.473], [2.836, 3.386, 5.609], [2.194, 7.564, 6.797], [1.006, 8.043, 9.813], [7.838, 1.337, 8.386], [1.636, 3.901, 9.241], [9.007, 6.071, 10.128], [4.456, 1.588, 6.38], [9.297, 9.317, 10.135], [3.216, 7.221, 10.793], [10.042, 1.352, 11.914], [5.472, 5.571, 9.704], [4.167, 10.014, 9.553], [3.056, 0.615, 9.963], [5.465, 2.578, 11.839], [0.028, 6.51, 5.648], [9.438, 10.394, 12.468], [10.154, 7.907, 7.802], [8.397, 6.288, 11.629], [5.563, 3.87, 5.375], [4.366, 4.037, 7.673], [0.389, 6.568, 12.742], [4.326, 9.26, 6.428], [7.028, 4.199, 6.077], [9.269, 4.752, 9.209], [8.083, 7.884, 11.862], [3.38, 8.829, 8.793], [7.637, 2.713, 6.285], [4.762, 9.323, 10.917], [6.291, 2.461, 13.25], [1.472, 2.885, 6.345], [4.928, 4.111, 11.728], [2.098, 2.377, 18.507], [4.143, 8.061, 11.813], [0.607, 7.782, 6.478], [1.824, 6.707, 10.232], [0.201, 0.11, 6.6], [9.32, 8.942, 11.722], [7.159, 5.294, 11.782], [0.07, 8.122, 12.339], [6.872, 2.872, 15.956], [3.44, 8.53, 13.188], [1.792, 2.91, 7.937], [9.182, 0.542, 6.288], [5.618, 5.509, 11.316], [7.843, 2.164, 9.772], [9.522, 5.233, 7.698], [6.426, 2.076, 10.616], [0.076, 3.92, 9.673], [10.381, 8.952, 9.034], [7.81, 1.194, 6.785], [5.103, 0.162, 6.821], [3.623, 8.076, 7.367], [2.045, 5.501, 9.117], [9.123, 1.647, 10.615], [5.194, 0.178, 8.429], [0.514, 9.245, 5.764], [6.644, 5.122, 7.372], [0.252, 3.848, 5.872], [9.777, 5.136, 6.111], [2.648, 1.717, 11.066], [3.69, 9.074, 16.47], [8.309, 4.967, 5.389], [1.212, 6.506, 14.11], [5.545, 8.655, 22.247], [5.546, 5.936, 22.063], [2.048, 7.19, 23.645], [2.047, 5.937, 22.063], [0.868, 9.729, 14.352], [9.037, 6.162, 19.908], [5.543, 1.935, 23.636], [7.315, 10.047, 20.37], [3.793, 0.642, 24.001], [3.793, 10.053, 20.379], [7.294, 9.773, 22.533], [0.295, 4.528, 22.55], [2.042, 3.41, 22.254], [3.74, 8.876, 18.638], [7.291, 3.082, 24.07], [9.042, 1.935, 23.639], [9.044, 3.413, 22.258], [3.145, 6.448, 15.84], [3.78, 3.514, 18.797], [7.289, 7.334, 20.062], [7.294, 8.337, 24.067], [2.038, 0.687, 22.05], [9.049, 5.941, 22.069], [9.041, 0.688, 22.05], [2.047, 8.657, 22.246], [0.222, 7.309, 20.066], [0.292, 3.082, 24.072], [5.543, 0.684, 22.049], [7.341, 9.45, 16.634], [3.794, 4.525, 22.543], [2.059, 0.962, 19.978], [0.259, 4.791, 20.34], [5.536, 6.244, 19.959], [3.796, 8.339, 24.066], [2.042, 6.22, 19.899], [7.275, 3.462, 18.732], [0.296, 3.456, 18.692], [7.325, 4.766, 20.342], [0.466, 6.157, 16.725], [5.546, 7.189, 23.646], [3.851, 7.351, 20.111], [9.238, 4.714, 15.256], [5.542, 10.047, 18.49], [7.291, 0.64, 24.006], [3.798, 5.894, 24.018], [2.744, 3.328, 14.451], [5.516, 4.918, 18.425], [2.068, 4.865, 18.388], [3.796, 9.773, 22.529], [7.306, 9.967, 14.174], [3.789, 4.824, 20.39], [7.296, 5.894, 24.023], [1.165, 1.302, 11.664], [9.046, 8.66, 22.255], [0.295, 10.04, 20.396], [9.054, 0.936, 19.934], [5.545, 3.409, 22.251], [0.303, 5.894, 24.026], [2.041, 1.935, 23.638], [0.552, 3.351, 16.621], [5.524, 0.953, 19.953], [7.289, 8.884, 18.683], [0.271, 2.049, 20.176], [0.296, 9.775, 22.531], [0.29, 0.64, 24.006], [9.048, 7.192, 23.651], [0.387, 8.832, 18.684], [7.294, 4.527, 22.548], [2.041, 10.116, 18.5], [3.792, 3.083, 24.067], [0.3, 8.338, 24.065], [2.088, 7.623, 18.412], [7.284, 2.074, 20.2], [8.99, 2.379, 18.412], [4.87, 0.686, 15.221], [5.371, 4.755, 14.699], [5.594, 7.813, 15.032], [9.674, 2.479, 13.016], [5.532, 2.386, 18.421], [9.36, 9.724, 15.368], [5.254, 6.887, 12.069], [9.086, 10.022, 18.456], [4.012, 1.789, 12.025], [5.972, 9.601, 15.347], [3.861, 3.922, 16.678], [8.331, 2.969, 14.576], [1.772, 4.687, 15.828], [9.453, 5.803, 12.757], [7.23, 5.802, 16.582], [5.499, 7.528, 18.14], [4.71, 2.797, 14.983], [9.044, 4.888, 18.292], [5.239, 6.102, 16.35], [2.229, 8.437, 15.115], [3.828, 2.076, 20.274], [8.957, 7.492, 18.122], [0.447, 8.956, 16.606], [9.119, 6.252, 16.49], [9.015, 7.63, 15.192]]}, "run_times": ["melt and quench of 2 cells with the learned potential PET-MAD, 64 runs (172 atoms): 2,257 to 5,533 s each on 4 vCPUs (AMD EPYC, Intel Xeon).", "r²SCAN relaxation, 128 runs (172 atoms): 308 to 2,374 s each on 16 vCPUs (AMD EPYC, Intel Xeon).", "HSE06 single point, 4 runs (172 atoms): 555 to 691 s each on 16 vCPUs (AMD EPYC)."]}